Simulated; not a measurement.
{"property": "binding of a point defect to a dislocation", "host": "GaP", "host_structure": "zinc-blende", "dislocation": "90° Shockley partial", "burgers_vector": "1/6⟨112⟩, 2.23 Å long", "line": "⟨110⟩", "glide_plane": "{111}", "core": "P core", "form": "glide set, with the double-period reconstruction", "defect": "P vacancy", "series": ["Substitutes for P, and its vacancy, at the 90° Shockley partial (P core; double period) in GaP, by defect", "P vacancy at the dislocations of GaP, by dislocation"], "definition": "The defect's energy in the perfect crystal less that at its best place found at the core, each over the same cell without it, so that a positive value means attraction. The defect is defined by the atoms added and removed, and may take any shape. The main value has the Fermi level at the middle of each method's own gap, and on each side the charge that HSE06 makes stable there, among those found. The cores' own bands keep their filling.", "cell": "A periodic cell of 576 atoms, 15.4 Å long along the line, has two straight dislocations of opposite sign, joined by a ribbon of intrinsic stacking fault. Each lies 19 Å from the nearest other, and the cell was strained to cancel its mean stress, except along the line. The two cores are chemically unlike, and can carry opposite charges, which shifts each one's electrostatic potential. One dislocation takes the defect.", "method": "Plane-wave PAW DFT in our DFT code, at 0 K, with no vibrations or spin–orbit coupling. Every run has a cutoff of 330 eV (the middle of its fade, and below the program's default for many elements) and Gaussian smearing of 0.01 eV. r²SCAN relaxed the structures, at its own lattice. The values in HSE06 and a dielectric-dependent r²SCAN hybrid (10.7% exact exchange, which is 1/ε∞ in r²SCAN) are single points on those. Each supercell's energy follows our DFT code's search for lower electronic states, magnetic ones included. The reference is a perfect supercell of 576 atoms with the same length along the line. Forces are under 0.02 eV/Å, at the k-point (¼, ¼, ¼). Charged cells have Kumagai and Oba's correction, with r²SCAN's static permittivity (a mean of 11.4), and the two cells are aligned by the potential at the atoms farthest from the cores. A charge counts only where our own test finds its carriers bound to the defect, and not spread through the cell or along a core. A carrier that only a hybrid's own relaxation would trap is missed.", "search": "At the core the learned potential PET-MAD made 64 relaxations, from unlike sites and from random leaps. At each charge of the main search another learned potential relaxed 44 starts. In 160 more in all, a neighbour had filled the vacancy. DFT relaxed 47 structures: the lowest of those and some sites picked for their strain or bonding, and at other charges its own lowest and some with a bond opened. The perfect crystal was searched likewise, with 26 in DFT.", "known_errors": "This kind of calculation missed its small check against measurements. In Si, r²SCAN binds neutral O 44% and neutral B 90% more strongly than measured, and neutral Au 53% more weakly, though measurements average over sites. A weaker check of sites, mostly against images of nitride alloys, passed with 9 of 10: in eight cases in GaN, AlN and diamond (four from one experiment) r²SCAN puts the solute on the observed side of the core, as its size alone would, and in GaN it picks the dislocation that gathers more Al, but not the one that gathers more Mg. Binding energies in other hosts, and the charge levels, are unchecked. In 15 repeats, a cell with 1.8 times the atoms changed r²SCAN's binding by 0.025 eV (3%) on average, and by up to 0.08 eV (20%) for a charged dopant in GaAs. In 5, a longer line changed it by 0.016 eV (1%) on average. In 29 random cases, two searches from different seeds, one twice as wide and neither with exchanges of atoms, gave main values within 0.05 eV in 25. For a vacancy and an interstitial in SiC they differed by 0.6 and 0.7 eV (19 and 66%). In 6 cases the energy at some charge differed by over 0.1 eV, so the other charges and the levels are less sure. On 67 bindings in 14 semiconductors, r²SCAN in VASP differed by 0.024 eV (2%) on average, and at most by 0.18 eV (43%), for Cu in InP. That leaves out five in which VASP ended in another spin state, and those in which it gave no value. In 58 tests of r²SCAN, PBEsol and RPBE on small cells, these settings gave forces within 0.5% of those at 600 eV with the default cores.", "doubts": ["A charged defect's binding here includes the electrostatic potential of a charged line, which depends on the distance to the other core, and in a real crystal on its screening.", "Some of these results are doubtful; see the notes after them."], "charge": {"at_the_core": -1, "in_the_perfect_crystal": 1}, "binding_energy_eV": {"r²SCAN": 2.78, "HSE06": 2.6, "dielectric-dependent r²SCAN hybrid": 2.79}, "agreement": "All find attraction. They span 0.19 eV, or 7% of their mean size.", "by_charge": {"+3": {"r²SCAN at the core": "leaves holes in a band", "r²SCAN in the perfect crystal": "4 Ga at 2.87–2.88 Å from the defect's middle, 0.0 μB, and metastable, as freeing carriers to a band gains 0.21 eV"}, "+2": {"r²SCAN at the core": "not calculated", "r²SCAN in the perfect crystal": "4 Ga at 2.62–2.65 Å from the defect's middle, 1.0 μB, and metastable, as freeing carriers to a band gains 0.16 eV"}, "+1": {"r²SCAN at the core": "1 P + 1 Ga at 2.10–2.11 Å from the defect's middle, 0.0 μB", "r²SCAN in the perfect crystal": "4 Ga at 2.08–2.62 Å from the defect's middle, 0.0 μB", "binding_eV": {"r²SCAN": 1.08, "HSE06": 1.06}}, "0": {"r²SCAN at the core": "2 Ga + 1 P at 2.04–2.46 Å from the defect's middle, 1.0 μB, and metastable, as freeing carriers to a band gains 0.17 eV", "r²SCAN in the perfect crystal": "4 Ga at 2.04–2.27 Å from the defect's middle, 1.0 μB"}, "−1": {"r²SCAN at the core": "1 Ga + 2 P at 1.00–2.48 Å from the defect's middle, 0.0 μB", "r²SCAN in the perfect crystal": "4 Ga at 2.02 Å from the defect's middle, 0.0 μB", "binding_eV": {"r²SCAN": 2.64, "HSE06": 2.64}}, "−2": {"r²SCAN at the core": "1 Ga + 3 P at 1.50–2.55 Å from the defect's middle, 1.0 μB, but not stable while the clean core is neutral, so the core itself may hold these carriers", "r²SCAN in the perfect crystal": "4 Ga at 1.92–1.93 Å from the defect's middle, 1.0 μB"}, "−3": {"r²SCAN at the core": "1 Ga + 3 P at 1.84–2.49 Å from the defect's middle, 0.0 μB, but not stable while the clean core is neutral, so the core itself may hold these carriers", "r²SCAN in the perfect crystal": "3 P + 1 Ga at 2.14–2.21 Å from the defect's middle, 0.0 μB"}}, "charge_levels": {"about": "Transitions between the charges that count, in eV above the perfect crystal's valence edge, so with no shallow, hydrogen-like ones. HSE06 has only the charges that r²SCAN makes stable, or nearly so, in or near its gap, at the core or in the crystal. The core's are given only within the window in which the clean core stays neutral, as judged by the clean array's bands and by opening a bond to trap two carriers. Here it's narrowed by a deeper trap, which separate runs found by relaxing a guest's charged form without the guest.", "r²SCAN": {"crystal's_gap": 1.85, "in_the_perfect_crystal": {"+1/−1": 0.86, "−1/−3": 1.53}, "window": [0.45, 0.92], "at_the_core": "none found", "binding_eV_with_the_Fermi_level_at_the_window's_ends": [1.83, 2.64]}, "HSE06": {"crystal's_gap": 2.23, "in_the_perfect_crystal": {"+3/+1": 0.17, "+1/−1": 1.14, "−1/−3": 1.91}, "window": [0.52, 1.25], "at_the_core": "none found", "binding_eV_with_the_Fermi_level_at_the_window's_ends": [1.41, 2.64]}}, "by_place": {"about": "r²SCAN's binding at each unlike place that it relaxed, with the charge +1 there and in the perfect crystal. It leaves out 7 where the defect didn't hold that charge or the other dislocation changed, which may be lower.", "columns": ["x from the core's middle (Å)", "y", "the clean site's volume (% over the crystal's)", "nearest atoms", "binding (eV)"], "rows": [[-0.6, -0.3, -0.3, "1 P + 1 Ga at 2.10–2.11 Å from the defect's middle", 1.08], [0.8, -0.3, -1.4, "1 Ga + 1 P at 2.11–2.15 Å from the defect's middle", 1.05], [0.0, 3.0, 6.2, "2 Ga at 2.10–2.15 Å from the defect's middle", 0.55], [-8.8, 9.4, 0.2, "4 Ga at 2.30–2.35 Å from the defect's middle", -0.02, "between the dislocations"]]}, "structures_in_r²SCAN": {"about": "Of the main states. Atoms are given in Å from the middle of the defect, with z along the line, and at the core y normal to {111}. The crystal's nearest neighbours are 2.36 Å apart.", "clean_core": {"period_ang": 7.71, "in_7.71_ang_of_line": {"rings_of_3_4_5_or_7_atoms": {"5": 4, "7": 8}, "atoms_without_their_four_usual_neighbours": {"P bonded to 3 Ga and 1 P": 4}}, "shortest_and_longest_bonds_ang": {"Ga–P": [2.29, 2.49], "P–P": [2.25, 2.25]}, "least_and_greatest_bond_angle_deg": [93, 133]}, "at_the_core": {"ang_from_the_core's_middle": 0.5, "side": "level with its middle", "nearest_atoms": "1 Ga + 2 P at 1.00–2.48 Å from the defect's middle", "moment_added_to_the_cell_muB": 0.0, "charge_correction_eV": 0.06, "shape": "An atom of the other element has filled the vacancy, which leaves an antisite and a vacancy of that element.", "atoms": ["Ga 0.54 0.11 -0.83", "P -2.01 -0.67 -0.25", "P 0.47 2.43 -0.13", "P -0.31 -0.70 2.67", "P 2.97 -0.60 -0.13", "Ga 0.93 0.18 -3.38", "Ga 0.23 -2.96 2.13", "Ga -3.32 0.15 1.61", "Ga -0.66 3.14 1.87", "Ga -3.17 0.16 -2.12", "Ga -0.69 3.34 -2.00", "Ga 0.37 -3.44 -1.92", "P 1.36 -3.74 0.12", "Ga -2.72 -2.94 -0.12"]}, "in_the_perfect_crystal": {"nearest_atoms": "4 Ga at 2.08–2.62 Å from the defect's middle", "ang_off_its_site": 0.0, "host_atoms_that_moved_over_0.3_bonds": 0, "moment_added_to_the_cell_muB": 0.0, "charge_correction_eV": 0.07, "atoms": ["Ga -1.00 0.59 1.73", "Ga -0.05 -2.09 0.10", "Ga 2.45 0.86 0.02", "Ga -1.25 0.86 -2.14", "P -1.08 3.02 1.87", "P 1.06 -3.04 -1.84", "P -3.30 -0.02 1.90", "P -2.21 -3.10 0.01", "P 0.00 -0.02 3.81", "P 1.09 -3.10 1.93", "P 3.33 -0.01 -1.94", "P 2.21 3.16 0.00", "P -1.10 3.16 -1.92", "P 0.02 -0.01 -3.87", "P 3.35 -0.02 1.96", "P -3.37 -0.02 -1.92"]}}, "notes_on_the_results": {"doubts": ["In r²SCAN the clean cell would itself take up charge at that Fermi level, so the neutral line isn't the true reference there."]}, "run_times": ["r²SCAN relaxation of the host alone in the dipole's cell, with a search for lower electronic states, in our DFT code (576 atoms): 44 s on one H200.", "a search of a defect's sites and shapes, with the learned potential PET-MAD, 2 runs (576 atoms): 414 to 476 s each on 16 vCPUs (AMD EPYC, AMD EPYC 9755).", "r²SCAN relaxation of the defect in the dipole's cell, with a search for lower electronic states, in our DFT code, 47 runs (575 atoms): 46 to 380 s each on one H100.", "relaxations with a learned potential, and not DFT, 22 runs (575 atoms): 4 to 12 s each on one shared H100.", "HSE06 single point of the defect in the dipole's cell, with a search for lower electronic states, in our DFT code, 4 runs (575 atoms): 88 to 105 s each on one H100.", "HSE06 single point of the host alone in the dipole's cell, with a search for lower electronic states, in our DFT code (576 atoms): 79 s on one H200.", "r²SCAN relaxation of carriers that the clean core traps, in the dipole's cell, with a search for lower electronic states, in our DFT code, 2 runs (576 atoms): 50 to 233 s each on one H100.", "HSE06 single point of carriers that the clean core traps, in the dipole's cell, with a search for lower electronic states, in our DFT code (576 atoms): 93 s on one H100.", "dielectric-dependent r²SCAN hybrid single point of the defect in the dipole's cell, with a search for lower electronic states, in our DFT code (575 atoms): 114 s on one H100.", "dielectric-dependent r²SCAN hybrid single point of the host alone in the dipole's cell, with a search for lower electronic states, in our DFT code (576 atoms): 105 s on one H200.", "r²SCAN relaxation of the host alone in the perfect supercell, with a search for lower electronic states, in our DFT code (576 atoms): 35 s on one H200.", "r²SCAN relaxation of the defect in the perfect supercell, with a search for lower electronic states, in our DFT code, 26 runs (575 atoms): 41 to 197 s each on one H100.", "HSE06 single point of the defect in the perfect supercell, with a search for lower electronic states, in our DFT code, 5 runs (575 atoms): 85 to 93 s each on one H100.", "HSE06 single point of the host alone in the perfect supercell, with a search for lower electronic states, in our DFT code (576 atoms): 79 s on one H200.", "dielectric-dependent r²SCAN hybrid single point of the defect in the perfect supercell, with a search for lower electronic states, in our DFT code (575 atoms): 118 s on one H100.", "dielectric-dependent r²SCAN hybrid single point of the host alone in the perfect supercell, with a search for lower electronic states, in our DFT code (576 atoms): 112 s on one H200."]}